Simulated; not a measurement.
{"series": "Guests making the same hops into vacancies of amorphous WN, in which only the guest changes", "guest": "Au", "host": "amorphous WN", "what": "One Au atom on a site of W, hopping into a vacancy of that site's element beside it. A real glass needn't diffuse by vacancies, which can close up, above all when it's warm.", "method": "Plane-wave PAW DFT in our DFT code, in neutral cells at the host's own lattice, with a Gaussian smearing of 0.1 eV and no vibrational terms. r²SCAN relaxed the atoms to about 0.025 eV/Å, and ran climbing-image elastic bands to 0.06, at the one k-point (¼, ¼, ¼) and without the program's default test that a top has only one unstable direction. Its energies are single points with a search for lower electronic states, on a shifted 2×2×2 mesh, with a smooth cutoff centred on 510 eV, and are extrapolated to no smearing. PBEsol and RPBE have the same structures, scaled to the host's volume in that functional, with no relaxation or search of their own, so a very low barrier can come out negative. They start from r²SCAN's state, or for a foreign guest from V to Ni afresh, with a moment on it.", "search": "The learned potential PET-MAD-S 1.6 tried 24 random vacancies, each with up to three of its nearest like atoms. 24 stayed open at both ends of a hop with a barrier, and each took its easiest such hop. r²SCAN ran 12 of them for the host's own atom, and these are among those that it confirmed. So they aren't a fair sample of all its sites, and probably favour that atom over a guest. A guest starts from that atom's band. The potential also relaxed three bowed paths for it, and r²SCAN ran the lowest that went another way, if that was about as low. Other neighbours' hops, and the vacancy's way back round the guest, weren't tried.", "definitions": "The substitution energy is that of exchanging a host atom for the guest, with both elements as reservoirs. It and the binding count from any lower state to which the host relaxed once its atom was put back (host_settled_by_eV). A vacancy's formation energy is against its own element too. The binding is positive where the guest makes the vacancy cheaper to form. The barrier is the path's top over its start. The activation over the host's own atom is the guest's barrier, less that atom's on the same hop and less the binding. An element's reference is its crystal, relaxed in each functional: face-centred cubic Au; body-centred cubic W. A rate is (kT/h) exp(−barrier/kT), with that prefactor assumed, for a guest that is already at the start. It ignores the hop back, and so is no rate of diffusion. Neighbours lie within 0.45 Å of the sum of the two covalent radii. Charges and volumes are Bader's, and are null where the program warned of unstable basins at or beside the guest, and for Be, whose charges proved erratic. Moments are Hirshfeld's, and in a host that is otherwise no magnet a small one on the cell alone may be an artefact. atoms_near lists those within 3.6 Å of the guest, by their x, y and z from it in Å. band is at the one k-point, and gives each image's distance of the guest from its start in Å, and its energy in eV. Of the other bands, an unfinished one was usually stopped as too high, so its top is no saddle, and one to no well ends under 0.05 eV below its top. band's_warnings are the program's own codes. estimated_change_at_a_relaxed_volume_eV comes from the pressures and the bulk modulus, and isn't included in any value.", "lab_check": "This sort of host hasn't been checked. In metallic glasses, changes between guests in the main method's mean activation over the host's own atom missed those in measured activation energies of diffusion by 105% of their size.", "known_errors": "Sites differ, and one guest's barriers in one host scatter by a median 60% of their mean. A missed path leaves a barrier too high. Twice as many bowed paths from another seed moved 48 barriers by a mean of 0.000 eV (0.0% of their mean size). Going from the one k-point to the mesh moved 1309 barriers of voids and vacancies by a mean of 0.05 eV (5% of their mean size), and a 3×3×3 mesh then moved 16 voids' barriers by a mean of 0.02 eV (1% of their mean size). VASP's r²SCAN, on the same structures, differed from 23 barriers by a mean of 0.005 eV (0.5% of their mean size). The test of a top's order left 13 voids' barriers unchanged, 12 of them in metallic glasses. Three more, in trial cells of nitrides, gave no comparison, as the repeat found a lower start. No larger cell was tried.", "the_host": {"cells": "3 periodic cells with no surface, chosen from four or five for a low energy and no strong Bragg peak, though so small a cell can be partly ordered or demixed. Learned potentials quenched them from the melt (NEP89, under 1 GPa, at about 200 and 500 K/ps; PET-MAD-S 1.6 at about 300 K/ps), with springs to keep hot anions from pairing. The learned PET-MAD-S 1.6 annealed each briefly and kept whichever of 360 or more local disturbances, swaps of unlike atoms among them, lowered it, and r²SCAN relaxed it to about zero stress. Such a glass can still settle further, and a deposited film can be more porous, less pure or crystalline.", "atoms_in_a_cell": {"N": 56, "W": 56}, "in_r²SCAN_without_spin": {"density_g_cm3": 14.01, "one_cell's_rough_bulk_modulus_GPa": 280, "states_at_the_Fermi_level_per_eV_and_atom": 0.3, "mean_Bader_charges_e": {"N": -1.47, "W": 1.47}}}, "over_the_hops": {"on_W_sites": {"substitution_energy_eV": {"count": 4, "mean": {"r²SCAN": 2.42, "PBEsol": 2.52, "RPBE": 2.19}, "r²SCAN's_range": [1.96, 3.31], "r²SCAN's_standard_error": 0.31, "methods'_agreement_beyond_0.05_eV": {"on_each_member's_sign": {"agree": 4, "disagree": 0}, "on_each_pair's_order": {"agree": 5, "disagree": 0, "too_close_to_tell": 1}}}, "binding_to_the_vacancy_eV": {"count": 2, "mean": {"r²SCAN": -0.44, "PBEsol": -0.41, "RPBE": -0.44}, "r²SCAN's_range": [-0.7, -0.17], "r²SCAN's_standard_error": 0.26, "methods'_agreement_beyond_0.05_eV": {"on_each_member's_sign": {"agree": 1, "disagree": 0, "too_close_to_tell": 1}, "on_each_pair's_order": {"agree": 1, "disagree": 0}}}, "barrier_eV": {"count": 2, "mean": {"r²SCAN": 0.45, "PBEsol": 0.41, "RPBE": 0.26}, "r²SCAN's_range": [0.22, 0.69], "r²SCAN's_standard_error": 0.24, "methods'_agreement_beyond_0.05_eV": {"on_each_member's_sign": {"agree": 2, "disagree": 0}, "on_each_pair's_order": {"agree": 1, "disagree": 0}}}, "activation_over_the_host's_own_atom_eV": {"count": 1, "mean": {"r²SCAN": -0.83, "PBEsol": -0.81, "RPBE": -0.98}, "methods'_agreement_beyond_0.05_eV": {"on_each_member's_sign": {"agree": 1, "disagree": 0}}}}}, "hops": [{"hop": 1, "cell": 1, "between_sites_of": "W", "no_binding": "Beside the vacancy the guest led to an arrangement that is lower for the host's own atom too, and that gain would count as binding.", "doubts": ["Some of these results are doubtful; see the notes after them."], "barrier_eV": {"r²SCAN": 0.69, "PBEsol": 0.65, "RPBE": 0.45}, "end_over_start_eV": {"r²SCAN": 0.13, "PBEsol": -0.05, "RPBE": 0.1}, "substitution_energy_eV": {"r²SCAN": 2.08, "PBEsol": 2.16, "RPBE": 1.8}, "barrier_of_the_host's_own_atom_eV": {"r²SCAN": 0.86, "PBEsol": 0.86, "RPBE": 0.79}, "vacancy's_formation_energy_with_no_guest_eV": {"PBEsol": 2.28, "RPBE": 1.37}, "log10_of_the_hop's_rate_per_s": {"100 °C": {"r²SCAN": 3.6, "PBEsol": 4.1, "RPBE": 6.9, "spread": 3.3}, "400 °C": {"r²SCAN": 8.0, "PBEsol": 8.3, "RPBE": 9.8, "spread": 1.8}}, "in_r²SCAN": {"with_no_vacancy": {"distance_from_the_site_Å": 0.6, "neighbours": {"N": {"count": 2, "shortest_Å": 2.09, "mean_Å": 2.09}, "W": {"count": 10, "shortest_Å": 2.66, "mean_Å": 3.08}}, "charge_e": 0.05, "volume_Å³": 16.8, "moment_μB": 0.0}, "at_the_start": {"neighbours": {"N": {"count": 1, "shortest_Å": 2.18, "mean_Å": 2.18}, "W": {"count": 7, "shortest_Å": 2.71, "mean_Å": 2.9}}, "charge_e": -0.23, "volume_Å³": 18.0, "moment_μB": 0.0, "atoms_near": "N 0.97 -0.90 -1.73; N 1.11 1.57 1.70; N 0.00 -1.05 2.40; W -0.88 2.28 -1.17; N -1.95 -1.91 0.39; W -2.73 0.32 0.45; N -2.28 0.15 -1.67; W 2.38 1.59 -0.19; W -0.51 -0.35 -2.83; W 2.51 -1.30 -0.76; W -0.78 2.11 1.98; N 1.15 2.43 -1.34; N -1.98 2.30 0.46; W 1.51 -2.14 1.71; N -1.19 -2.32 -2.36; W -1.75 -0.21 3.04; W 1.36 0.25 3.30"}, "at_the_top": {"neighbours": {"N": {"count": 2, "shortest_Å": 2.12, "mean_Å": 2.13}, "W": {"count": 7, "shortest_Å": 2.73, "mean_Å": 3.01}}, "charge_e": 0.14, "volume_Å³": 18.2, "moment_μB": 0.0}, "moving_most_across_the_top": "the guest", "at_the_end": {"neighbours": {"N": {"count": 3, "shortest_Å": 2.11, "mean_Å": 2.19}, "W": {"count": 5, "shortest_Å": 2.65, "mean_Å": 3.02}}, "charge_e": 0.3, "volume_Å³": 17.5, "moment_μB": 0.0}, "jump_Å": 2.46, "neighbours_left_behind": 6, "other_atoms_that_moved_over_1_Å": ["W 1.1"], "band": [[0.0, 0.0], [0.2, 0.15], [0.3, 0.08], [0.4, 0.25], [0.4, 0.18], [0.3, 0.39], [0.8, 0.71], [1.5, 0.48], [1.8, 0.39], [2.1, 0.25], [2.5, 0.03]], "moved_with_spin": false, "rise_in_the_cell's_pressure_from_start_to_top_GPa": 1.05, "estimated_change_at_a_relaxed_volume_eV": {"barrier": -0.03}}, "notes_on_the_results": {"doubts": ["At the start, a host atom lies over 1 Å from its place in the hop of the host's own atom."]}}, {"hop": 2, "cell": 1, "between_sites_of": "W", "no_barrier": "From both sites the guest relaxed to within 1 Å of one place, so it makes no hop between them.", "substitution_energy_eV": {"r²SCAN": 1.96, "PBEsol": 2.16, "RPBE": 1.67}, "binding_to_the_vacancy_eV": {"r²SCAN": -0.17, "PBEsol": -0.03, "RPBE": -0.24}, "barrier_of_the_host's_own_atom_eV": {"r²SCAN": 0.85, "PBEsol": 0.78, "RPBE": 0.73}, "vacancy's_formation_energy_with_no_guest_eV": {"r²SCAN": 1.59, "PBEsol": 1.97, "RPBE": 1.27}, "in_r²SCAN": {"with_no_vacancy": {"distance_from_the_site_Å": 0.9, "neighbours": {"N": {"count": 1, "shortest_Å": 2.51, "mean_Å": 2.51}, "W": {"count": 6, "shortest_Å": 2.58, "mean_Å": 2.76}}, "charge_e": -0.41, "volume_Å³": 19.7, "moment_μB": 0.0}, "at_the_start": {"neighbours": {"N": {"count": 2, "shortest_Å": 2.22, "mean_Å": 2.24}, "W": {"count": 4, "shortest_Å": 2.72, "mean_Å": 2.77}}, "charge_e": -0.07, "volume_Å³": 19.4, "moment_μB": 0.0}}}, {"hop": 3, "cell": 2, "between_sites_of": "W", "left_the_site": "With no vacancy beside it, the guest slid 1.0 Å off the site.", "doubts": ["At the start, the guest lies over 1 Å from its place in the hop of the host's own atom."], "barrier_eV": {"r²SCAN": 0.22, "PBEsol": 0.17, "RPBE": 0.07}, "end_over_start_eV": {"r²SCAN": -0.45, "PBEsol": -0.67, "RPBE": -0.64}, "substitution_energy_eV": {"r²SCAN": 2.35, "PBEsol": 2.35, "RPBE": 2.31}, "binding_to_the_vacancy_eV": {"r²SCAN": -0.7, "PBEsol": -0.79, "RPBE": -0.65}, "activation_over_the_host's_own_atom_eV": {"r²SCAN": -0.83, "PBEsol": -0.81, "RPBE": -0.98}, "barrier_of_the_host's_own_atom_eV": {"r²SCAN": 1.75, "PBEsol": 1.77, "RPBE": 1.7}, "vacancy's_formation_energy_with_no_guest_eV": {"r²SCAN": 1.21, "PBEsol": 1.61, "RPBE": 0.85}, "log10_of_the_hop's_rate_per_s": {"100 °C": {"r²SCAN": 9.9, "PBEsol": 10.6, "RPBE": 11.9, "spread": 2.0}, "400 °C": {"r²SCAN": 11.5, "PBEsol": 11.9, "RPBE": 12.6, "spread": 1.1}}, "in_r²SCAN": {"with_no_vacancy": {"distance_from_the_site_Å": 1.0, "neighbours": {"N": {"count": 3, "shortest_Å": 2.07, "mean_Å": 2.15}, "W": {"count": 5, "shortest_Å": 2.72, "mean_Å": 2.94}}, "charge_e": 0.34, "volume_Å³": 17.3, "moment_μB": 0.0}, "at_the_start": {"neighbours": {"N": {"count": 3, "shortest_Å": 2.02, "mean_Å": 2.17}, "W": {"count": 4, "shortest_Å": 2.77, "mean_Å": 3.1}}, "charge_e": 0.39, "volume_Å³": 19.9, "moment_μB": 0.0}, "at_the_top": {"neighbours": {"N": {"count": 3, "shortest_Å": 2.08, "mean_Å": 2.24}, "W": {"count": 6, "shortest_Å": 2.78, "mean_Å": 3.17}}, "charge_e": 0.33, "volume_Å³": 19.4, "moment_μB": 0.0, "atoms_near": "N -1.53 0.46 1.34; N 0.23 0.33 -2.27; N 1.33 1.73 0.83; N 2.01 -0.88 1.45; W 0.98 -1.53 -2.11; W 1.77 -2.35 0.18; N -1.19 -1.65 -2.21; N -2.20 -2.05 0.35; W -1.70 0.49 -2.69; W -2.58 -0.81 1.86; W -0.93 -3.11 -0.81; N 0.26 -3.26 0.79; W 3.08 0.88 1.21; N 2.74 -0.58 -1.99; W 0.96 2.00 -2.79; N -3.31 0.23 -1.37"}, "moving_most_across_the_top": "the guest", "at_the_end": {"neighbours": {"N": {"count": 3, "shortest_Å": 2.08, "mean_Å": 2.24}, "W": {"count": 6, "shortest_Å": 2.81, "mean_Å": 3.0}}, "charge_e": 0.13, "volume_Å³": 18.9, "moment_μB": 0.0}, "jump_Å": 2.23, "neighbours_left_behind": 4, "other_atoms_that_moved_over_1_Å": [], "band": [[0.0, 0.0], [0.4, 0.11], [0.7, 0.11], [1.0, 0.17], [1.1, 0.2], [1.3, 0.14], [1.6, -0.21], [1.8, -0.32], [2.1, -0.44], [2.2, -0.51]], "moved_with_spin": false, "rise_in_the_cell's_pressure_from_start_to_top_GPa": 0.5, "estimated_change_at_a_relaxed_volume_eV": {"barrier": 0.0}}}, {"hop": 4, "cell": 3, "between_sites_of": "W", "no_barrier": "The guest hardly rests at its start, as its path rises by under 0.05 eV, on the band or in the single points.", "no_binding": "The pair falls from its start with hardly any barrier, so that is no resting place.", "substitution_energy_eV": {"r²SCAN": 3.31, "PBEsol": 3.4, "RPBE": 2.98}, "barrier_of_the_host's_own_atom_eV": {"r²SCAN": 1.4, "PBEsol": 1.37, "RPBE": 1.48}, "vacancy's_formation_energy_with_no_guest_eV": {"r²SCAN": 0.33, "PBEsol": 0.96, "RPBE": -0.12}, "in_r²SCAN": {"with_no_vacancy": {"distance_from_the_site_Å": 0.6, "neighbours": {"N": {"count": 2, "shortest_Å": 2.0, "mean_Å": 2.04}, "W": {"count": 6, "shortest_Å": 2.66, "mean_Å": 2.87}}, "charge_e": 0.12, "volume_Å³": 16.9, "moment_μB": 0.0}, "at_the_start": {"neighbours": {"N": {"count": 3, "shortest_Å": 2.09, "mean_Å": 2.22}, "W": {"count": 6, "shortest_Å": 2.71, "mean_Å": 2.89}}, "charge_e": 0.16, "volume_Å³": 17.0, "moment_μB": 0.0, "atoms_near": "N 1.12 -1.75 0.23; N 0.13 1.73 -1.24; N -2.00 -1.09 0.88; N 0.44 0.30 2.53; W 0.75 2.13 1.49; W 0.44 -2.28 -1.54; N -1.39 2.09 1.29; W 1.19 0.58 -2.53; W -2.78 0.71 0.40; W -2.23 -1.84 -0.89; W 2.87 -1.11 -0.10; N 2.18 -1.13 -2.07; N 2.33 2.67 0.32; N -2.65 1.99 -1.32"}}}], "run_times": ["r²SCAN relaxations and elastic bands in our DFT code, for a hop into a vacancy, 4 runs (111 atoms): 33 to 55 s each on one H200.", "searches for lower electronic states, and single points in r²SCAN, PBEsol and RPBE, in our DFT code, 9 runs (111 to 112 atoms): 28 to 101 s each on one H200.", "a search for paths on the learned potential PET-MAD-S 1.6, 4 runs (111 atoms): 95 to 976 s each on 4 vCPUs (AMD EPYC).", "r²SCAN relaxations and elastic bands in our DFT code, for a hop into a vacancy, 4 runs (111 atoms): 211 to 1,453 s each on 16 vCPUs (AMD EPYC).", "r²SCAN relaxations in our DFT code, of a guest on the host's site, 4 runs (112 atoms): 229 to 305 s each on 8 vCPUs (AMD EPYC).", "searches for lower electronic states, and single points in r²SCAN, PBEsol and RPBE, in our DFT code, 4 runs (112 atoms): 742 to 1,044 s each on 16 vCPUs (AMD EPYC).", "r²SCAN relaxation of an element's crystal in our DFT code, 2 runs (1 atoms): 7 to 9 s each on 8 vCPUs (AMD EPYC).", "PBEsol relaxation of an element's crystal in our DFT code, 2 runs (1 atoms): 7 s each on 8 vCPUs (AMD EPYC).", "RPBE relaxation of an element's crystal in our DFT code, 2 runs (1 atoms): 7 to 8 s each on 8 vCPUs (AMD EPYC).", "searches for lower electronic states, and single points in r²SCAN, PBEsol and RPBE, in our DFT code, 2 runs (112 atoms): 30 to 36 s each on one H100."]}